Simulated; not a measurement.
{"formula": "YPt4Zn", "space_group": "F-43m", "property": "relaxed structure and formation energy", "method": {"name": "r²SCAN", "program": "our DFT code", "known_error": "On alloys and other crystals with few anions or none in our tests, it missed measured formation enthalpies by 0.05 eV per atom and volumes by 1.5% on average. Its competing phases and elements may have used any of our builds. Put on one zero, their energies agreed within 0.13 meV per atom in nine of ten, but about one magnetic run in fifty ended in another state."}, "notes": ["A learned potential took the relaxation's first steps, and DFT finished it. No distortion of lower symmetry was looked for, except any that an order of spins or orbitals brings, so the crystal may be unstable against one.", "The values with spin–orbit coupling rest on a further run, with no atom moved. All the others leave it out. In our tests on six compounds, our DFT code and VASP differed by 0.01 eV per atom on average in the coupling's effect on the formation energy.", "The hull is built from a list of measured and predicted phases of these elements, in the same method. Most of those were relaxed by a learned potential and then loosely by DFT, which in a few left the potential's cell as it was.", "In our tests the cohesive energies of 22 transition metals missed by 0.4 eV per atom on average, and a compound carries its elements' errors in proportion.", "The states at the Fermi level are averaged over about 0.1 eV.", "The formation energy is relative to hcp Y (ferromagnetic in r²SCAN, unlike the real metal; the moments lower that metal by about 40 meV per Y atom), fcc Pt and hcp Zn.", "Our list of phases has no other structure of this formula, so none was compared."], "values": {"formation_energy_eV_per_atom": -0.814, "energy_above_hull_meV_per_atom": 101, "cohesive_energy_eV_per_atom": 5.53, "band_gap_eV": 0.0, "states_at_fermi_level_per_eV_per_atom": 0.33, "unenhanced_sommerfeld_coefficient_mJ_per_K2_per_mol_of_atoms": 0.79, "density_g_per_cm3": 14.71, "volume_Å3_per_atom": 17.59, "magnetic_order": "none", "formation_energy_with_spin_orbit_eV_per_atom": -0.789, "band_gap_with_spin_orbit_eV": 0.0, "states_at_fermi_level_with_spin_orbit_per_eV_per_atom": 0.4, "dimensions_of_bonding": 3, "is_polar": false, "nearest_neighbours_Å": {"Pt–Pt": 2.64, "Pt–Zn": 3.11, "Y–Pt": 3.11}, "neighbours": {"Y": "12 Pt at 3.11 Å and 4 Zn at 3.25 Å", "Pt": "6 Pt (3 at 2.64 and 3 at 2.67 Å), 3 Zn at 3.11 Å and 3 Y at 3.11 Å [icosahedron]", "Zn": "12 Pt at 3.11 Å and 4 Y at 3.25 Å"}, "lowest_mixture_of_other_formulas": [{"formula": "YPt3", "space_group": "Pm-3m", "share_of_atoms": 0.667, "formation_energy_eV_per_atom": -1.057, "structure_is_from": "the Materials Project"}, {"formula": "PtZn", "space_group": "P4/mmm", "share_of_atoms": 0.333, "formation_energy_eV_per_atom": -0.632, "structure_is_from": "the Materials Project"}], "energy_above_that_mixture_meV_per_atom": 101}, "structure": {"cell": {"a": 7.502}, "sites": [["Y", "4a", 0, 0, 0], ["Pt", "16e", 0.6243, 0.6243, 0.6243], ["Zn", "4c", 0.25, 0.25, 0.25]], "relaxed_in": "r²SCAN", "before_relaxation": {"source": "a calculated one from the Alexandria database", "space_group": "F-43m", "cell": {"a": 7.564}, "sites": [["Y", "4a", 0, 0, 0], ["Pt", "16e", 0.6244, 0.6244, 0.6244], ["Zn", "4c", 0.25, 0.25, 0.25]]}}, "notes_on_the_results": {"notes": ["No lower state came from starting with parallel spins."]}, "run_times": {"relaxation_and_ground_state": ["The learned potential PET-MAD, first guess at the structure, which DFT may not use (6 atoms): 15 s on 4 vCPUs (Intel Xeon).", "Our DFT code, r²SCAN single point, 5 runs (6 atoms): from 4 s (7×7×7 k-mesh, light settings) to 8 s (1,024 k-points) on 4 vCPUs, summing to 30 s.", "Our DFT code, r²SCAN relaxation (6 atoms, 7×7×7 k-mesh, 4 steps): 8 s on 4 vCPUs (Intel Xeon).", "Our DFT code, r²SCAN single point with band energies (6 atoms, 432 k-points, bands at 83 k-points): 11 s on 4 vCPUs (Intel Xeon).", "Our DFT code, r²SCAN single point with density of states (6 atoms, 6×6×6 k-mesh, 12×12×12 k-mesh for the density of states): 9 s on 4 vCPUs (Intel Xeon).", "Our DFT code, r²SCAN+SOC single point with density of states (6 atoms, 6×6×6 k-mesh, 12×12×12 k-mesh for the density of states): 18 s on 16 vCPUs (AMD EPYC).", "Together these used 9.7 vCPU-minutes."]}}